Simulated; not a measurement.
{"formula": "NdSmO2Se", "space_group": "P3m1", "property": "band gap", "method": {"name": "HSE06, without phonons or spin–orbit coupling", "program": "our DFT code", "known_error": "In our tests on six semiconductors with 4f electrons in the core, HSE06's gap was narrower than the measured one, mostly an edge of absorption, by 0.35 eV on average and by up to 0.6."}, "notes": ["Real 4f levels can lie within the gap, and absorb light below it.", "The remaining notes are on the crystal's structure and ground state.", "Nd and Sm are calculated as trivalent, with their 4f electrons held in the core, so those moments and levels are left out. Their PAW files are pslibrary's, regenerated with an added f projector that was set by agreement with VASP.", "Sm's empty 4f level may really lie below the conduction band, and narrow the gap."], "values": {"band_gap_eV": 3.13, "gap_type": "indirect", "valence_top_at": "A", "conduction_bottom_at": "K", "least_direct_gap_eV": 3.57, "least_direct_gap_at": "Γ"}, "structure": {"cell": {"a": 3.971, "c": 6.991}, "sites": [["Nd", "1a", 0, 0, 0], ["Sm", "1b", "1/3", "2/3", 0.4221], ["O", "1a", 0, 0, 0.34], ["O", "1b", "1/3", "2/3", 0.0893], ["Se", "1c", "2/3", "1/3", 0.7083]], "relaxed_in": "r²SCAN", "starting_structure": "a calculated one from the Open Quantum Materials Database"}, "ground_state": {"method": "r²SCAN", "program": "our DFT code", "energy_above_hull_meV_per_atom": 3, "band_gap_eV": 2.51, "magnetic_order_without_4f_moments": "none"}, "run_times": {"this_property": ["Our DFT code, HSE06 single point (5 atoms, 144 k-points): 20 s on 16 vCPUs (Intel Xeon)."]}}